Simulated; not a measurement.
{"formula": "BaTiTeO6", "space_group": "P312", "property": "orbital make-up of the electronic states", "method": {"name": "r²SCAN, with Löwdin's projections of the states", "program": "our DFT code", "known_error": "In our tests on 61 crystals, our DFT code and VASP agreed within 0.05 eV on a centre and 1 point on a share nine times in ten, but another choice of orbitals often changes a share by 10 to 60% of itself, and typically moves a centre by 0.1 eV, or by 0.3 for an early metal's d and 0.7 for a metal's p."}, "notes": ["Our DFT code projects the states on free atoms' orbitals, made orthogonal by Löwdin's method, and our own script averages over energy, so counts and shares are approximate.", "A shell's centre is the mean energy of the middle 80% of its filled states, over all its element's atoms, and its marks are the means around their 10% and 90% points. Its count includes its share of the bonds, so a formally empty shell has one too.", "What a shell has below the lowest energy that is counted, as in the 2s bands of N, O and F, is left out, so its count can be short.", "Energies are from the valence-band top, and states are counted down to −12 eV, or −17 for Ba 5p and Te 5s. A shell may have gaps between its marks, so its centre is a mean and needn't be a level. Weight in a distant band can pull a mark far out, and the centre too.", "The shares of the highest filled and the lowest empty state are means over any states that are degenerate with them. Those within 0.3 eV can differ, since a flatter band nearby can outweigh that state.", "The rest of the states lies in shells that aren't named, such as most elements' outer s, or in no orbital, as between the atoms. Most metals' empty p shells aren't projected on, so their neighbours' counts and shares take in part of that weight.", "The empty d shell of Ba is projected on for the shares, and not for the counts.", "The d shell of Ba is wide enough to take in part of the neighbours' states, so its weight in the filled states can be too high.", "These states are calculated without spin–orbit coupling, which would split Ba 5p and Te 5p.", "The remaining notes are on the crystal's structure and ground state.", "The gap in r²SCAN is typically 20 to 30% too narrow, by our tests."], "structure": {"cell": {"a": 5.233, "c": 5.748}, "sites": [["Ba", "1a", 0, 0, 0], ["Ti", "1d", "1/3", "2/3", 0.5], ["Te", "1f", "2/3", "1/3", 0.5], ["O", "6l", 0.3937, 0.0057, 0.6904]], "relaxed_in": "r²SCAN", "starting_structure": "a calculated one, made by putting other elements into a structure from the Materials Project or the Crystallography Open Database and relaxing it with the learned potential PET-OMat"}, "values": {"filled_shells": {"Ba 5p": {"electrons_per_atom": 5.9, "centre_eV": -9.75, "lower_mark_eV": -10.0, "upper_mark_eV": -8.5}, "Ti 3d": {"electrons_per_atom": 1.9, "centre_eV": -2.56, "lower_mark_eV": -4.9, "upper_mark_eV": -0.9}, "Te 5s": {"electrons_per_atom": 0.7, "centre_eV": -8.49, "lower_mark_eV": -9.7, "upper_mark_eV": -7.8}, "Te 5p": {"electrons_per_atom": 1.2, "centre_eV": -4.75, "lower_mark_eV": -5.0, "upper_mark_eV": -3.7}, "O 2p": {"electrons_per_atom": 5.0, "centre_eV": -1.84, "lower_mark_eV": -4.9, "upper_mark_eV": -0.4}}, "shares_within_0.3_eV_of_the_valence_band_top_percent": {"O 2p": 95, "Ba 5d": 1, "Ti 3d": 1, "the rest": 3}, "shares_within_0.3_eV_of_the_conduction_band_bottom_percent": {"Ti 3d": 60, "O 2p": 18, "Te 5s": 15, "Ba 5d": 1, "the rest": 8}, "shares_of_the_highest_filled_state_percent": {"O 2p": 95, "the rest": 5}, "shares_of_the_lowest_empty_state_percent": {"Ti 3d": 56, "O 2p": 16, "Te 5s": 16, "Ba 5d": 1, "the rest": 11}}, "ground_state": {"method": "r²SCAN", "program": "our DFT code", "energy_above_hull_meV_per_atom": 0, "magnetic_order": "none"}, "notes_on_the_results": {"notes": ["The highest energy at which Ba 5p holds most of the states is −9.60 eV, and the next band begins 0.70 eV above that."]}, "run_times": {"this_property": ["Our DFT code, r²SCAN single point with density of states, 2 runs (9 atoms, 180 k-points, 1,440-point k-mesh for the density of states): 14 to 15 s each on 16 vCPUs (AMD EPYC).", "Of these, the runs added for the analysis of the shells (methods run: r²SCAN) used 4.0 vCPU-minutes.", "Of these, the runs added for the analysis of the band edges (methods run: r²SCAN) used 3.7 vCPU-minutes.", "A calculation may also rest on runs that weren't added for it."]}}